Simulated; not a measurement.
{"formula": "Ti2(PO4)2(SO4)", "space_group": "Cc", "property": "relaxed structure and formation energy", "method": {"name": "r²SCAN", "program": "dft", "known_error": "On oxides and halides in our tests, it missed measured formation enthalpies by 0.07 eV per atom and volumes by 1% on average. Its competing phases and elements may have used any of our builds. Put on one zero, their energies agreed within 0.13 meV per atom in nine of ten, but about one magnetic run in fifty ended in another state."}, "notes": ["A learned potential took the relaxation's first steps, and DFT finished it. No distortion of lower symmetry was looked for, except any that an order of spins or orbitals brings, so the crystal may be unstable against one.", "The hull is built from a list of measured and predicted phases of these elements, in the same method. Most of those were relaxed by a learned potential and then loosely by DFT, which in a few left the potential's cell as it was.", "In our tests the cohesive energies of 22 transition metals missed by 0.4 eV per atom on average, and a compound carries its elements' errors in proportion.", "A label such as Ti1 counts that element's sites, in the structure's order.", "Our list of phases has no other structure of this formula, so none was compared.", "The relaxed crystal is itself among the listed phases, one from the Materials Project.", "In a wide-gap oxide of Ti, V, Nb, Ta, Mo or W, the gap in r²SCAN is typically 0 to 15% below the measured edge of absorption, by our tests."], "structure": {"cell": {"a": 14.789, "b": 8.528, "c": 8.81, "beta": 124.61}, "sites": [["Ti", "4a", 0, 0.2379, 0], ["Ti", "4a", 0.2217, 0.2526, 0.6522], ["P", "4a", 0.1106, 0.0309, 0.8253], ["P", "4a", 0.2507, 0.3929, 0.3306], ["S", "4a", 0.4645, 0.1032, 0.8201], ["O", "4a", 0.0404, 0.1354, 0.8626], ["O", "4a", 0.0285, 0.0678, 0.1553], ["O", "4a", 0.065, 0.3267, 0.4776], ["O", "4a", 0.1443, 0.3214, 0.169], ["O", "4a", 0.1859, 0.0738, 0.4898], ["O", "4a", 0.1778, 0.1346, 0.7841], ["O", "4a", 0.2603, 0.3678, 0.5113], ["O", "4a", 0.2504, 0.4298, 0.8008], ["O", "4a", 0.3486, 0.3174, 0.3429], ["O", "4a", 0.3726, 0.1761, 0.8177], ["O", "4a", 0.4625, 0.0664, 0.3444], ["O", "4a", 0.4525, 0.1305, 0.646]], "relaxed_in": "r²SCAN", "before_relaxation": {"source": "a calculated one from the Materials Project", "space_group": "Cc", "cell": {"a": 14.896, "b": 8.591, "c": 8.924, "beta": 123.9}, "sites": [["Ti", "4a", 0, 0.2383, 0], ["Ti", "4a", 0.2118, 0.2522, 0.6382], ["P", "4a", 0.1056, 0.0367, 0.8203], ["P", "4a", 0.2463, 0.3923, 0.3184], ["S", "4a", 0.4599, 0.1048, 0.8186], ["O", "4a", 0.0303, 0.1404, 0.8465], ["O", "4a", 0.0307, 0.0654, 0.1514], ["O", "4a", 0.0534, 0.3208, 0.4811], ["O", "4a", 0.1459, 0.3184, 0.1509], ["O", "4a", 0.175, 0.0668, 0.4864], ["O", "4a", 0.1758, 0.1416, 0.7869], ["O", "4a", 0.2427, 0.3657, 0.4863], ["O", "4a", 0.2465, 0.431, 0.7874], ["O", "4a", 0.35, 0.3191, 0.3504], ["O", "4a", 0.3619, 0.1769, 0.7951], ["O", "4a", 0.4575, 0.0637, 0.3453], ["O", "4a", 0.4614, 0.1295, 0.6564]]}}, "values": {"formation_energy_eV_per_atom": -2.517, "energy_above_hull_meV_per_atom": 0, "cohesive_energy_eV_per_atom": 5.65, "band_gap_eV": 3.11, "gap_is_direct": false, "least_direct_gap_eV": 3.15, "density_g_per_cm3": 2.77, "volume_Å3_per_atom": 13.45, "magnetic_order": "none", "dimensions_of_bonding": 3, "is_polar": true, "nearest_neighbours_Å": {"S–O": 1.46, "P–O": 1.52, "Ti–O": 1.85}, "neighbours": {"Ti1 and Ti2": "6 O at 1.85 to 2.10 Å [TiO₆ octahedron, uneven bonds, angles 85 to 95°]", "P1 and P2": "4 O at 1.52 to 1.54 Å", "S": "4 O (1 at 1.46, 2 at 1.47 and 1 at 1.48 Å)", "O1, O2, O4, O5, O6, O7, O8 and O9": "1 P at 1.52 to 1.54 Å and 1 Ti at 1.85 to 1.95 Å (P–O–Ti 146 to 168°)", "O3, O10, O11 and O12": "1 S at 1.46 to 1.48 Å and 1 Ti at 1.96 to 2.10 Å (S–O–Ti 143 to 163°)"}, "lowest_mixture_of_other_formulas": [{"formula": "TiP2O7", "space_group": "P2_1/c", "share_of_atoms": 0.588, "formation_energy_eV_per_atom": -2.691, "structure_is_by_analogy": true}, {"formula": "TiO(SO4)", "space_group": "C2/c", "share_of_atoms": 0.412, "formation_energy_eV_per_atom": -2.221, "structure_is_from": "the Materials Project"}], "energy_above_that_mixture_meV_per_atom": -19}, "notes_on_the_results": {"notes": ["Through its 6 O, each Ti shares corners with 4 P and 2 S. Through its 4 O, each P shares corners with 4 Ti. Through its 4 O, S shares corners with 4 Ti.", "The formation energy is relative to ω-Ti (lower in r²SCAN than its usual form), black P (measured enthalpies usually start from red P or else from white P, which lies higher), orthorhombic S₈ and O₂ molecules.", "No moments survive from a start with parallel spins.", "The band gap is indirect, from Γ to a point near k = (0.4, 0, −0.27). At their nearest, the two edges' k-points lie 0.20 Å⁻¹ apart. The least direct gap lies at Γ. Here k is in the reciprocal axes of the conventional cell."]}, "run_times": {"relaxation_and_ground_state": ["The learned potential PET-MAD, first guess at the structure, which DFT may not use (34 atoms): 24 s on 4 vCPUs (AMD EPYC).", "r²SCAN single point, 2 runs (34 atoms): 22 s (3×3×3 k-mesh, spin-polarised) and 28 s (100 k-points) on 16 vCPUs (AMD EPYC).", "r²SCAN relaxation (34 atoms, 3×3×3 k-mesh, 8 steps): 43 s on 16 vCPUs (AMD EPYC).", "r²SCAN single point with band energies, 2 runs (34 atoms, 3×3×3 k-mesh): 22 s (bands at 24 k-points) and 30 s (bands at 73 k-points) on 16 vCPUs (AMD EPYC).", "Together these used 40 vCPU-minutes."]}}